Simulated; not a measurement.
{"formula": "ScZr4Zn", "space_group": "C2/c", "property": "relaxed structure and formation energy", "method": {"name": "r²SCAN", "program": "dft", "known_error": "On alloys and other crystals with few anions or none in our tests, it missed measured formation enthalpies by 0.05 eV per atom and volumes by 1.5% on average. Its competing phases and elements may have used any of our builds. Put on one zero, their energies agreed within 0.13 meV per atom in nine of ten, but about one magnetic run in fifty ended in another state."}, "notes": ["A learned potential took the relaxation's first steps, and DFT finished it. No distortion of lower symmetry was looked for, except any that an order of spins or orbitals brings, so the crystal may be unstable against one.", "The hull is built from a list of measured and predicted phases of these elements, in the same method. Most of those were relaxed by a learned potential and then loosely by DFT, which in a few left the potential's cell as it was.", "In our tests the cohesive energies of 22 transition metals missed by 0.4 eV per atom on average, and a compound carries its elements' errors in proportion.", "The states at the Fermi level are averaged over about 0.1 eV.", "A label such as Zr1 counts that element's sites, in the structure's order.", "The formation energy is relative to hcp Sc (ferromagnetic in r²SCAN, unlike the real metal; the moments lower that metal by about 40 meV per Sc atom), ω-Zr (lower in r²SCAN than its usual form) and hcp Zn.", "Our list of phases has no other structure of this formula, so none was compared."], "values": {"formation_energy_eV_per_atom": -0.029, "energy_above_hull_meV_per_atom": 107, "cohesive_energy_eV_per_atom": 4.74, "band_gap_eV": 0.0, "states_at_fermi_level_per_eV_per_atom": 1.0, "unenhanced_sommerfeld_coefficient_mJ_per_K2_per_mol_of_atoms": 2.35, "density_g_per_cm3": 6.05, "volume_Å3_per_atom": 21.72, "magnetic_order": "none", "dimensions_of_bonding": 3, "is_polar": false, "nearest_neighbours_Å": {"Zr–Zn": 2.81, "Sc–Zn": 2.9}, "neighbours": {"Sc": "2 Zn at 2.90 Å and 10 Zr at 2.91 to 3.36 Å", "Zr1": "2 Zn at 2.87 and 3.47 Å, 9 Zr at 3.00 to 3.70 Å and 3 Sc (1 at 3.13, 1 at 3.24 and 1 at 3.36 Å)", "Zr2": "2 Zn at 2.81 and 2.88 Å, 2 Sc at 2.91 and 3.17 Å and 9 Zr at 3.00 to 3.70 Å", "Zn": "8 Zr (6 at 2.81 to 2.88 and 2 at 3.47 Å) and 2 Sc at 2.90 Å"}, "lowest_mixture_of_other_formulas": [{"formula": "ScZr8", "space_group": "P6/mmm", "share_of_atoms": 0.667, "formation_energy_eV_per_atom": -0.02, "structure_is_by_analogy": true}, {"formula": "ScZn", "space_group": "Pm-3m", "share_of_atoms": 0.185, "formation_energy_eV_per_atom": -0.407, "structure_is_from": "the Materials Project"}, {"formula": "ZrZn", "space_group": "Pm-3m", "share_of_atoms": 0.148, "formation_energy_eV_per_atom": -0.322, "structure_is_from": "the Materials Project"}], "energy_above_that_mixture_meV_per_atom": 107}, "structure": {"cell": {"a": 9.083, "b": 5.863, "c": 10.465, "beta": 110.68}, "sites": [["Sc", "4c", 0.25, 0.25, 0], ["Zr", "8f", 0.0716, 0.2382, 0.4525], ["Zr", "8f", 0.1913, 0.5104, 0.2429], ["Zn", "4e", 0, 0.884, 0.25]], "relaxed_in": "r²SCAN", "before_relaxation": {"source": "a calculated one from the Alexandria database", "space_group": "C2/c", "cell": {"a": 9.164, "b": 5.754, "c": 10.489, "beta": 108.95}, "sites": [["Sc", "4c", 0.25, 0.25, 0], ["Zr", "8f", 0.0737, 0.2392, 0.4652], ["Zr", "8f", 0.1864, 0.4895, 0.246], ["Zn", "4e", 0, 0.8966, 0.25]]}}, "notes_on_the_results": {"notes": ["No lower state came from starting with parallel or opposed spins."]}, "run_times": {"relaxation_and_ground_state": ["The learned potential PET-MAD, first guess at the structure, which DFT may not use (12 atoms): 13 s on 4 vCPUs (AMD EPYC).", "r²SCAN single point, 4 runs (12 atoms): from 15 s (147 k-points, light settings) to 34 s (48 k-points, spin-polarised) on 4 vCPUs (Intel Xeon), summing to 80 s.", "r²SCAN single point, 16 runs: from 11 s (12 atoms, 147 k-points, spin-polarised, light settings) to 72 s (24 atoms, 72 k-points, spin-polarised, light settings) on 16 vCPUs (Intel Xeon), summing to 6.9 min.", "r²SCAN relaxation (12 atoms, 147 k-points, 8 steps): 24 s on 16 vCPUs (Intel Xeon).", "r²SCAN single point with band energies (12 atoms, 192 k-points, bands at 242 k-points): 23 s on 16 vCPUs (Intel Xeon).", "Together these used 2.2 vCPU-hours."]}}